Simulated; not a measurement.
{"title": "On fluorinated β-Ga₂O₃(010), with 11.6 F per nm², SiF₃Cl hands one Cl to one Ga atom, and leaves with one of the surface's halogen atoms", "sort": "barrier of a ligand exchange", "process": "A model of a step in thermal atomic layer etching. Materials and reagents are varied systematically, so this pair needn't be a known or workable etch.", "equation": "F* + SiF₃Cl → Cl* + SiF₄", "notation": "A star marks what is bound to the surface. Each gas is the one written molecule, though some would condense or form dimers, as those of Al and Ga do strongly.", "surface": "fluorinated β-Ga₂O₃(010), with 11.6 F per nm². The reacting atom is one of the top Ga atoms, chosen for its bonds to F. It starts with 3 F and 2 O as neighbours, of which no F is terminal. Only paths that hand the ligand to that atom were searched.", "series": [{"series": "On fluorides and fluorinated surfaces, SiF₃Cl hands one Cl to a metal atom, and leaves with one of the surface's halogen atoms", "what_changes": "the surface", "here": "fluorinated β-Ga₂O₃(010), with 11.6 F per nm²"}, {"series": "On fluorinated β-Ga₂O₃(010), with 11.6 F per nm², a reagent hands one Cl to one Ga atom, and leaves with one of the surface's halogen atoms", "what_changes": "the reagent", "here": "SiF₃Cl"}, {"series": "On fluorinated β-Ga₂O₃(010), with 11.6 F per nm², a compound of Si hands one Cl to one Ga atom, and leaves with one of the surface's halogen atoms", "what_changes": "the ligands that stay", "here": "SiF₃Cl"}], "method": {"slab": "The slab was cut from the bulk crystal, with 6 planes, of which the lowest 2 are held. Some of the top layer's O were each exchanged for two F, at places that were sought with the learned potential PET-MAD and ranked in r²SCAN+rVV10. Its back has the same ending, which is held too. For this record DFT relaxed all but the 48 held atoms of the slab's 136 (Ga₄₈O₅₆F₃₂), in a periodic cell of 11.59 by 12.21 Å at 104° (1.37 nm²) that is 25 Å high.", "dft": "Plane-wave PAW DFT, with a cutoff of 570 eV (around which the plane waves fade out), the Γ point alone, Gaussian smearing of 0.02 eV and a dipole correction. Each gas is one molecule in a box, at the same cutoff. Structures were converged on r²SCAN+rVV10's own forces, to 0.03 eV/Å unless a doubt says otherwise, by our optimiser, in which a learned potential only chooses the next point. Each energy is then a single point with a search for lower electronic states, magnetic ones included. The values in HSE06-D3(BJ), rev-vdW-DF2, RPBE and ωB97M-V are such single points on r²SCAN+rVV10's structures, and not those methods' own minima or saddles. RPBE has no dispersion term, so can put a state that dispersion binds, as it does a large adsorbed molecule, far too high.", "search": "Paths were searched with the potential PET-MAD (PET-MAD-S 1.6, learned from r²SCAN without spin), with D3(BJ) added. From 16 choices of reacting atoms it relaxed 203 poses with the bonds half made, tried to climb from 36 of them to saddles, and drove the bonds from 20 other starts, and found 34 paths, repeats included. The choices were of these sorts: Si goes to a terminal F that isn't bonded to that Ga atom; Si goes to a bridging F of the same Ga atom; Si goes to a bridging F that isn't bonded to that Ga atom. 4 of the lowest paths were then tried in DFT. The record gives one that runs downhill from the gas if there is one, and otherwise the lowest, preferring those without side reactions. Each saddle has a negative curvature in DFT, and was followed down on both sides. A lower path, or another reaction altogether, may exist. Where a path's products lie above its saddle, it was ranked mostly by their energy in the potential. The chosen path began with the reagent's centre already on the anion, so DFT also sought the way there, by drawing that bond apart. The potential also searched for deeper bound states, from about 30 starts in which the ligand had already passed.", "zero_point_terms": "They are harmonic, from the vibrations of 13 atoms at and around the reacting bonds, with all the others held.", "warnings": "The optimiser's points go through the program's interface for dynamics, which can warn of a trajectory's energy whenever the search jumps to an unrelated structure. A real change of electronic state at a given structure shows against its single point, and is then listed as a doubt."}, "known_errors": ["This sort missed our check against the temperatures at which chlorosilanes begin to exchange Cl for F on fluoride powders, which tests only an order. Over 14 cases, the path's highest point over the free reagent in r²SCAN+rVV10 put 16 of 22 like pairs (73%) in the measured order, where the mark was 75% and chance gives 50%. No other reagent or sort of surface was tested. Si(CH₃)₄, which doesn't react, lay above SiCl₄ on 5 of the 5 fluorides that have both values, where the mark was 5 of 6. No single step's measured barrier was found.", "A search with twice the effort and another seed led DFT to a highest saddle or a product over 0.1 eV lower in 8 of 28 repeated cases (by up to 1.19 eV), and to another sort of outcome in 3. On bare oxides alone, it found a lower one in 4 of 7. A finer k-mesh changed 14 cases' energies by 0.003 eV on average (0.4% of their mean size), and by at most 0.01.", "Molecules and crystals passed our check of the changes between like cases, against measured or tabulated enthalpies, which include the vibrations that these energies lack. r²SCAN+rVV10's mean errors, with their shares of the enthalpies' mean size, were 0.17 eV (5%) for 19 sublimations of halides, 0.10 eV (9%) for 13 gaseous dimers and adducts, 0.31 eV (33%) for 9 gas reactions that each exchange two to four F for Cl (half of it from InF₃ alone) and 0.33 eV (35%) for 4 reactions that form gaseous acetylacetonates. In the first two groups its values mostly lie above the enthalpies. On r²SCAN+rVV10's structures the four shares were 4, 8, 50 and 52% in HSE06-D3(BJ); 11, 10, 39 and 46% in rev-vdW-DF2; 43, 42, 41 and 53% in RPBE; 4, 5, 35 and 24% in ωB97M-V.", "Energies are electronic ones, extrapolated to no smearing, with no zero-point, thermal or entropy terms and no spin–orbit coupling. They hold for this slab and coverage, and the slab's size wasn't varied for this case."], "doubts": ["Some of these results are doubtful; see the notes after them."], "reacting_bonds": {"site_and_mechanism": "Si goes to a terminal F that isn't bonded to that Ga atom", "bonds_to_form": ["Cl141–Ga125", "Si137–F134"], "bonds_to_break": ["Si137–Cl141"]}, "outcome": "One saddle was found on the path. Off this path, a larger rise is the leaving molecule's desorption (with any later settling of the surface), after the exchange, from the most strongly bound state that a separate search found.", "values": [{"quantity": "barrier", "definition": "The energy of the saddle less that of the adsorbed complex. The path itself starts 0.29 eV above the latter, and no barrier between those two was calculated.", "eV": {"r²SCAN+rVV10": 0.47, "HSE06-D3(BJ)": 0.48, "rev-vdW-DF2": 0.45, "RPBE": 0.52, "ωB97M-V": 0.48}, "agreement": "The slab's 4 methods with dispersion span 0.03 eV, or 6% of r²SCAN+rVV10's value.", "zero_point_term_to_add_eV": {"r²SCAN+rVV10": -0.01}}, {"quantity": "saddle's energy from the gas", "definition": "The energy of the saddle less that of the reactants apart. It's negative where the saddle lies below the gas's level.", "eV": {"r²SCAN+rVV10": -0.47, "HSE06-D3(BJ)": -0.3, "rev-vdW-DF2": -0.12, "RPBE": 0.96, "ωB97M-V": -0.39}, "agreement": "The slab's 4 methods with dispersion agree on the sign, and span 0.35 eV, or 74% of r²SCAN+rVV10's value. RPBE, without dispersion, has the opposite sign to r²SCAN+rVV10.", "zero_point_term_to_add_eV": {"r²SCAN+rVV10": 0.03}}, {"quantity": "reverse barrier", "definition": "The energy of the saddle less that of the path's end.", "eV": {"r²SCAN+rVV10": 0.21, "HSE06-D3(BJ)": 0.19, "rev-vdW-DF2": 0.22, "RPBE": 0.24, "ωB97M-V": 0.24}, "agreement": "The slab's 4 methods with dispersion span 0.05 eV, or 24% of r²SCAN+rVV10's value.", "zero_point_term_to_add_eV": {"r²SCAN+rVV10": -0.01}}, {"quantity": "largest rise", "definition": "Each method's own largest rise from one state to a later one, between the reactants and the products, among the path's states that it calculated. In r²SCAN+rVV10 it's from the adsorbed complex to the saddle.", "eV": {"r²SCAN+rVV10": 0.47, "HSE06-D3(BJ)": 0.48, "rev-vdW-DF2": 0.45, "RPBE": 0.96, "ωB97M-V": 0.48}, "agreement": "The slab's 4 methods with dispersion span 0.03 eV, or 6% of r²SCAN+rVV10's value.", "zero_point_term_to_add_eV": {"r²SCAN+rVV10": -0.01}}, {"quantity": "adsorption energy", "definition": "The energy of the adsorbed complex less that of the reactants apart. It's negative where the gas binds. That state is a chemically bound adduct, with Si137–F135 formed. Only places near the reacting sites were searched.", "eV": {"r²SCAN+rVV10": -0.94, "HSE06-D3(BJ)": -0.78, "rev-vdW-DF2": -0.57, "RPBE": 0.44, "ωB97M-V": -0.87}, "agreement": "The slab's 4 methods with dispersion agree on the sign, and span 0.37 eV, or 39% of r²SCAN+rVV10's value. RPBE, without dispersion, has the opposite sign to r²SCAN+rVV10.", "zero_point_term_to_add_eV": {"r²SCAN+rVV10": 0.04}}, {"quantity": "reaction energy", "definition": "The energy of the products apart less that of the reactants apart. It's negative where the step releases energy. The surface after was relaxed from this path's end, and may not be in its lowest form.", "eV": {"r²SCAN+rVV10": -0.88, "HSE06-D3(BJ)": -0.94, "rev-vdW-DF2": -0.85, "RPBE": -0.68, "ωB97M-V": -0.92}, "agreement": "The slab's 4 methods with dispersion agree on the sign, and span 0.09 eV, or 10% of r²SCAN+rVV10's value. RPBE, without dispersion, has the same sign as r²SCAN+rVV10.", "zero_point_term_to_add_eV": {"r²SCAN+rVV10": 0.01}}, {"quantity": "reaction energy before anything leaves", "definition": "The energy of the path's end less that of the reactants apart.", "eV": {"r²SCAN+rVV10": -0.68, "HSE06-D3(BJ)": -0.49, "rev-vdW-DF2": -0.34, "RPBE": 0.72, "ωB97M-V": -0.63}, "agreement": "The slab's 4 methods with dispersion agree on the sign, and span 0.34 eV, or 50% of r²SCAN+rVV10's value. RPBE, without dispersion, has the opposite sign to r²SCAN+rVV10.", "zero_point_term_to_add_eV": {"r²SCAN+rVV10": 0.04}}, {"quantity": "desorption energy of what leaves", "definition": "The energy of the products apart less that of the path's end. It includes the surface's relaxation afterwards, and no barrier to it was searched for.", "eV": {"r²SCAN+rVV10": -0.2, "HSE06-D3(BJ)": -0.45, "rev-vdW-DF2": -0.51, "RPBE": -1.4, "ωB97M-V": -0.29}, "agreement": "The slab's 4 methods with dispersion agree on the sign, and span 0.31 eV, or 155% of r²SCAN+rVV10's value. RPBE, without dispersion, has the same sign as r²SCAN+rVV10.", "zero_point_term_to_add_eV": {"r²SCAN+rVV10": -0.02}}, {"quantity": "reaction energy once the surface has settled", "definition": "The same equation's energy, with the surface after in the lowest form that a separate search found for the ligand on that atom. It was relaxed by DFT, at a cutoff of 570 eV throughout, and no path to it was calculated. This record's doubts don't cover that form.", "eV": {"r²SCAN+rVV10": -0.94, "rev-vdW-DF2": -0.9, "RPBE": -0.69, "HSE06-D3(BJ)": -1.02, "ωB97M-V": -0.93}, "agreement": "The slab's 4 methods with dispersion agree on the sign, and span 0.12 eV, or 13% of r²SCAN+rVV10's value. RPBE, without dispersion, has the same sign as r²SCAN+rVV10."}, {"quantity": "energy of the deepest bound state that a separate search found", "definition": "From the reactants apart. The potential proposed it, and DFT relaxed it. The way into it wasn't calculated. In it the exchange is done, and the molecule that is to leave is still adsorbed. It has the bonds Ga119–F140 2.15, Ga125–Cl141 2.33, Ga126–Cl141 2.37, Ga128–F132 2.12, F132–Si137 1.65, F135–Si137 1.83, Si137–F138 1.58, Si137–F139 1.56 and Si137–F140 1.66 Å.", "eV": {"r²SCAN+rVV10": -1.69, "HSE06-D3(BJ)": -1.54, "rev-vdW-DF2": -1.24, "RPBE": -0.16, "ωB97M-V": -1.6}, "agreement": "The slab's 4 methods with dispersion agree on the sign, and span 0.45 eV, or 27% of r²SCAN+rVV10's value. RPBE, without dispersion, has the same sign as r²SCAN+rVV10."}, {"quantity": "rise from that state", "definition": "The energy of the leaving gas and the surface that this state leaves (which is lower than the surface after the step), less that state's. It is the leaving molecule's desorption (with any later settling of the surface), after the exchange, from the most strongly bound state that a separate search found. It matters only if the molecule reaches that state. The other values count from the path's own states.", "eV": {"r²SCAN+rVV10": 0.75, "HSE06-D3(BJ)": 0.52, "rev-vdW-DF2": 0.34, "RPBE": -0.52, "ωB97M-V": 0.67}, "agreement": "The slab's 4 methods with dispersion span 0.41 eV, or 55% of r²SCAN+rVV10's value. RPBE, without dispersion, has the opposite sign to r²SCAN+rVV10."}], "rate_constants": {"about": "log₁₀ of rates in s⁻¹ over one saddle at one site, by harmonic transition-state theory. Each takes its method's energies, and r²SCAN+rVV10's quantum vibrations of the atoms that the zero-point terms cover, with those under 50 cm⁻¹ raised to that. The spread is that of the methods with dispersion. It isn't the whole error, since tunnelling, other paths, anharmonic motion and the other atoms' entropy are left out. None is given where a barrier is too low for the theory, or from a molecule that the method binds by under 3kT. They haven't been checked against measurements, and aren't rates of growth or etching.", "tables": [{"of": "From the gas over the saddle. It's for a free site and an ideal gas at 1 Torr, and holds while adsorbed molecules mostly desorb again. None is given where they would mostly fill the site.", "rates": [{"celsius": 150, "log10_per_second": {"r²SCAN+rVV10": null, "HSE06-D3(BJ)": 2.6, "rev-vdW-DF2": 0.5, "RPBE": -12.3, "ωB97M-V": 3.7}}, {"celsius": 250, "log10_per_second": {"r²SCAN+rVV10": 3.8, "HSE06-D3(BJ)": 2.1, "rev-vdW-DF2": 0.4, "RPBE": -10.0, "ωB97M-V": 3.0}, "spread_in_decades": 3.4}, {"celsius": 350, "log10_per_second": {"r²SCAN+rVV10": 3.2, "HSE06-D3(BJ)": 1.8, "rev-vdW-DF2": 0.3, "RPBE": -8.4, "ωB97M-V": 2.5}, "spread_in_decades": 2.9}]}, {"of": "From the adsorbed complex over the saddle. The molecule can desorb instead, so this doesn't rank gases by how readily they react.", "rates": [{"celsius": 150, "log10_per_second": {"r²SCAN+rVV10": 7.1, "HSE06-D3(BJ)": 7.0, "rev-vdW-DF2": 7.3, "RPBE": null, "ωB97M-V": 7.0}, "spread_in_decades": 0.3}, {"celsius": 250, "log10_per_second": {"r²SCAN+rVV10": 8.2, "HSE06-D3(BJ)": 8.1, "rev-vdW-DF2": 8.3, "RPBE": null, "ωB97M-V": 8.1}, "spread_in_decades": 0.2}, {"celsius": 350, "log10_per_second": {"r²SCAN+rVV10": 8.9, "HSE06-D3(BJ)": 8.8, "rev-vdW-DF2": 9.0, "RPBE": null, "ωB97M-V": 8.8}, "spread_in_decades": 0.2}]}]}, "notes": ["Once the gas had left, the ligand moved to another atom, from Ga125 to Ga118.", "The bond Si137–F134 is already made at the path's start, so the reagent is chemically bound there. A rough scan in DFT found no higher saddle on the way into that adduct."], "states": {"about": "All of these are r²SCAN+rVV10's, unless a key names another method. An atom's number is its place in the cell, and a bonded neighbour is any atom within about 1.3 times the sum of the covalent radii, which at a saddle can be a mere contact. Energies count from the surface before the step, with any arriving gas far away. An imaginary wavenumber is from DFT's curvature along a direction that the optimiser's model gave, so its size is a lower limit. A slab's gap and edges are those of the whole thin slab at its k-points, surface states and underside included, so they aren't the material's own. Where a molecule has no bound empty level, its LUMO is a state of its box. The dipole is the whole cell's, and is positive where its positive end is on top. A bond is called parted once it's over a fifth longer than at first, so its atoms can still be bonded neighbours.", "in_order": [{"state": "the surface before the step", "is": "a minimum", "bonded_neighbours_Å": {"Ga125": "O102 1.85, O116 1.87, F109 1.93, F131 1.94, F129 1.98", "F134": "Ga118 1.74"}, "bader_charges_e": {"Ga125": 2.11, "F134": -0.72}, "gap_eV": {"r²SCAN+rVV10": 3.34, "HSE06-D3(BJ)": 4.58}, "band_edges_from_the_vacuum_eV": {"r²SCAN+rVV10": {"highest_filled": -8.92, "lowest_empty": -5.59}, "HSE06-D3(BJ)": {"highest_filled": -9.83, "lowest_empty": -5.24}}, "dipole_e_Å": 0.0}, {"state": "the arriving gas", "is": "a molecule of SiClF₃", "lengths_Å": {"Si137–Cl141": 2.0}, "bonded_neighbours_Å": {"Si137": "F140 1.56, F139 1.56, F138 1.56, Cl141 2.00", "Cl141": "Si137 2.00"}, "bader_charges_e": {"Si137": 3.32, "Cl141": -0.77}, "homo_lumo_gap_eV": {"r²SCAN+rVV10": 8.65, "HSE06-D3(BJ)": 9.19}}, {"state": "the adsorbed complex", "is": "a minimum off the path, the lowest that was found with the gas whole, which may lie at another site", "energy_eV": -0.94, "lengths_Å": {"Si137–Cl141": 2.16, "Si137–F135": 1.79, "F138–Ga128": 2.08}, "bonded_neighbours_Å": {"Ga128": "O104 1.89, O113 1.89, F112 1.94, F132 1.96, F130 2.02, F138 2.08", "F135": "Si137 1.79, Ga119 1.95", "Si137": "F139 1.57, F140 1.59, F138 1.66, F135 1.79, Cl141 2.16", "F138": "Si137 1.66, Ga128 2.08", "Cl141": "Si137 2.16, Ga119 2.46"}, "bader_charges_e": {"Ga128": 2.14, "F135": -0.82, "Si137": 3.33, "F138": -0.84, "Cl141": -0.67, "sum over the atoms from the gas": 0.13}, "gap_eV": {"r²SCAN+rVV10": 3.36, "HSE06-D3(BJ)": 4.61}, "dipole_e_Å": 0.0, "other_bonds_since_the_reactants": "Ga119–Cl141, Ga128–F138 and F135–Si137 formed"}, {"state": "the path's start", "is": "a minimum", "energy_eV": -0.65, "lengths_Å": {"Cl141–Ga125": 2.47, "Si137–F134": 1.92, "Si137–Cl141": 2.14}}, {"state": "the saddle", "is": "a saddle", "energy_eV": -0.47, "lengths_Å": {"Cl141–Ga125": 2.33, "Si137–F134": 1.75, "Si137–Cl141": 2.32}, "angles_deg": {"Si137–Cl141–Ga125": 113, "Cl141–Si137–F134": 80}, "imaginary_wavenumber_per_cm": 75, "bonded_neighbours_Å": {"Ga125": "O102 1.91, O116 1.93, F109 1.95, F131 1.98, F129 2.12, Cl141 2.33", "F134": "Si137 1.75, Ga118 1.95", "Si137": "F139 1.58, F140 1.58, F138 1.59, F134 1.75, Cl141 2.32", "Cl141": "Si137 2.32, Ga125 2.33"}, "bader_charges_e": {"Ga125": 2.06, "F134": -0.85, "Si137": 3.35, "Cl141": -0.62}, "gap_eV": {"r²SCAN+rVV10": 3.35, "HSE06-D3(BJ)": 4.6}, "dipole_e_Å": 0.04}, {"state": "the path's end", "is": "a minimum", "energy_eV": -0.68, "lengths_Å": {"Cl141–Ga125": 2.17, "Si137–F134": 1.6, "Si137–Cl141": 3.16}, "bonded_neighbours_Å": {"Ga125": "O102 1.94, O116 1.97, F109 2.01, F131 2.02, F129 2.22, Cl141 2.17", "F134": "Si137 1.60, Ga118 2.37", "Si137": "F140 1.55, F139 1.55, F138 1.57, F134 1.60", "Cl141": "Ga125 2.17"}, "bader_charges_e": {"Ga125": 2.01, "F134": -0.87, "Si137": 3.4, "Cl141": -0.57}, "gap_eV": {"r²SCAN+rVV10": 2.65, "HSE06-D3(BJ)": 3.66}, "dipole_e_Å": 0.06, "other_bonds_since_the_reactants": "Ga118–F134 parted"}, {"state": "the surface after the step", "is": "a minimum", "lengths_Å": {"Cl141–Ga125": 3.59}, "bonded_neighbours_Å": {"Ga125": "O102 1.85, O116 1.87, F109 1.93, F131 1.94, F129 1.98", "Cl141": "Ga118 2.13"}, "bader_charges_e": {"Ga125": 2.1, "Cl141": -0.56}, "gap_eV": {"r²SCAN+rVV10": 3.0, "HSE06-D3(BJ)": 4.03}, "band_edges_from_the_vacuum_eV": {"r²SCAN+rVV10": {"highest_filled": -8.51, "lowest_empty": -5.51}, "HSE06-D3(BJ)": {"highest_filled": -9.19, "lowest_empty": -5.16}}, "dipole_e_Å": 0.05, "other_bonds_since_the_reactants": "Ga118–Cl141 formed"}, {"state": "the leaving gas", "is": "a molecule of SiF₄", "lengths_Å": {"Si137–F134": 1.56}, "bonded_neighbours_Å": {"F134": "Si137 1.56", "Si137": "F138 1.56, F134 1.56, F140 1.56, F139 1.56"}, "bader_charges_e": {"F134": -0.85, "Si137": 3.4}, "homo_lumo_gap_eV": {"r²SCAN+rVV10": 10.54, "HSE06-D3(BJ)": 11.55}}]}, "structures": {"about": "Positions in Å of the reacting groups and the atoms that hold them, with the vacuum along +z. The minima and saddles are r²SCAN+rVV10's. The slab is periodic in its plane, so two bonded atoms may be printed a cell apart.", "the path's start": "O102 4.31 0.03 13.72; F109 5.70 2.11 14.77; O116 2.84 2.16 14.91; Ga118 3.15 3.96 14.79; Ga125 4.26 0.96 15.37; F129 5.90 -0.08 16.08; F131 2.82 -0.02 16.27; F134 4.32 4.20 16.23; Si137 5.65 3.73 17.53; F138 6.69 4.00 16.35; F139 5.08 4.95 18.32; F140 6.70 3.17 18.59; Cl141 4.51 1.92 17.63", "the saddle": "O102 4.31 0.05 13.75; F109 5.70 2.13 14.74; O116 2.82 2.19 14.92; Ga118 3.10 3.98 14.76; Ga125 4.26 1.00 15.42; F129 5.95 -0.10 16.09; F131 2.79 -0.01 16.27; F134 4.22 4.24 16.34; Si137 5.50 4.03 17.51; F138 6.73 3.78 16.55; F139 5.43 5.59 17.75; F140 5.89 3.64 18.99; Cl141 4.59 1.90 17.55", "the path's end": "O102 4.31 0.08 13.82; F109 5.73 2.15 14.75; O116 2.81 2.23 14.95; Ga118 3.06 3.99 14.74; Ga125 4.26 1.02 15.52; F129 6.04 -0.15 16.14; F131 2.69 -0.01 16.27; F134 4.45 4.63 16.55; Si137 5.83 4.69 17.37; F138 6.90 3.87 16.56; F139 6.35 6.15 17.44; F140 5.62 4.21 18.82; Cl141 4.52 1.82 17.53", "the deeper bound state": "O102 4.32 0.01 13.66; F109 5.69 2.13 14.77; O116 2.85 2.13 14.85; Ga118 3.13 3.98 14.88; Ga119 8.86 3.98 14.83; Ga125 4.19 0.94 15.26; Ga126 7.41 -0.94 15.25; Ga128 10.10 0.96 15.32; F131 2.77 0.03 16.28; F132 10.14 1.99 17.17; F134 3.88 4.10 16.45; F135 10.18 4.10 16.22; Si137 9.34 3.35 17.66; F138 8.46 2.59 18.73; F139 10.14 4.33 18.57; F140 8.02 3.89 16.80; Cl141 5.78 0.01 16.69"}, "notes_on_the_results": {"doubts": ["The products apart lie below the path's end, so the surface or the molecule has rearranged, and the desorption energy is no plain binding energy.", "In the adsorbed complex, from which the barrier counts, the gas is bonded to Ga119, Ga128 and F135 and not to the reacting site. In r²SCAN+rVV10 0.29 eV of that value is its move from there to the path's start."]}, "run_times": ["search for a molecule's low forms with the learned potential OrbMol-v2, 2 runs (5 atoms): 11 to 18 s each on 8 vCPUs (AMD EPYC).", "search for the step's paths with the learned potential PET-MAD and D3(BJ) (141 atoms): 4,845 s on 16 vCPUs (Intel Xeon).", "r²SCAN+rVV10 relaxation, with the learned potential PET-MAD choosing the steps, 12 runs (136 to 141 atoms): 42 to 317 s each on 16 vCPUs (AMD EPYC, Intel Xeon).", "r²SCAN+rVV10 single point, with a search for lower electronic states, 15 runs (136 to 141 atoms): 59 to 168 s each on 16 vCPUs (AMD EPYC, AMD EPYC 9755, Intel Xeon, Intel Xeon 6975P-C).", "r²SCAN+rVV10 relaxation of a molecule in the DFT code, with the learned potential PET-MAD choosing the steps, 3 runs (5 atoms): 19 s each on 8 vCPUs (AMD EPYC).", "r²SCAN+rVV10 single point of a molecule in the DFT code, with a search for lower electronic states, 5 runs (5 atoms): 26 to 66 s each on 8 vCPUs (AMD EPYC, AMD EPYC 9755, Intel Xeon).", "r²SCAN+rVV10 search for saddles and their ends in the DFT code, with the learned potential PET-MAD choosing the steps, 2 runs (141 atoms): 132 to 798 s each on 16 vCPUs (AMD EPYC).", "rev-vdW-DF2 single point of a molecule in the DFT code, with a search for lower electronic states, 4 runs (5 atoms): 24 to 32 s each on 8 vCPUs (AMD EPYC, Intel Xeon).", "RPBE single point of a molecule in the DFT code, with a search for lower electronic states, 4 runs (5 atoms): 10 to 17 s each on 8 vCPUs (AMD EPYC, Intel Xeon).", "HSE06-D3(BJ) single point of a molecule in the DFT code, with a search for lower electronic states, 4 runs (5 atoms): 21 to 48 s each on 8 vCPUs (AMD EPYC, AMD EPYC 9755).", "ωB97M-V single point of a molecule in the DFT code, with a search for lower electronic states, 4 runs (5 atoms): 57 to 94 s each on 8 vCPUs (AMD EPYC, Intel Xeon).", "rev-vdW-DF2 single point, with a search for lower electronic states, 5 runs (136 to 141 atoms): 44 to 195 s each on 16 vCPUs (AMD EPYC, Intel Xeon).", "RPBE single point, with a search for lower electronic states, 5 runs (136 to 141 atoms): 32 to 56 s each on 16 vCPUs (AMD EPYC, Intel Xeon).", "HSE06-D3(BJ) single point, with a search for lower electronic states, 4 runs (136 to 141 atoms): 15 to 19 s each on one H100.", "ωB97M-V single point, with a search for lower electronic states, 4 runs (136 to 141 atoms): 33 to 42 s each on one H100.", "rev-vdW-DF2 single points on 4 structures in the DFT code, with a search for lower electronic states (141 atoms): 316 s on 16 vCPUs (Intel Xeon).", "RPBE single points on 4 structures in the DFT code, with a search for lower electronic states (141 atoms): 170 s on 16 vCPUs (AMD EPYC).", "HSE06-D3(BJ) single points on 4 structures in the DFT code, with a search for lower electronic states (141 atoms): 63 s on one H100.", "ωB97M-V single points on 4 structures in the DFT code, with a search for lower electronic states (141 atoms): 146 s on one H100.", "r²SCAN+rVV10 force constants by finite differences in the DFT code, 5 runs (136 to 141 atoms): 431 to 1,412 s each on 16 vCPUs (AMD EPYC, Intel Xeon, Intel Xeon 6975P-C).", "r²SCAN+rVV10 force constants by finite differences in the DFT code, 2 runs (5 atoms): 94 to 95 s each on 8 vCPUs (AMD EPYC).", "search for bound states with the learned potential PET-MAD and D3(BJ) (141 atoms): 404 s on 16 vCPUs (AMD EPYC).", "HSE06-D3(BJ) single point, with a search for lower electronic states (136 atoms): 14 s on one H200.", "ωB97M-V single point, with a search for lower electronic states (136 atoms): 46 s on one H200.", "search for low forms with the learned potential PET-MAD and D3(BJ) (136 atoms): 863 s on 16 vCPUs (Intel Xeon).", "r²SCAN+rVV10 relaxation of a molecule in the DFT code, with the learned potential OrbMol-v2 choosing the steps, 2 runs (5 atoms): 15 to 27 s each on 16 vCPUs (AMD EPYC)."]}